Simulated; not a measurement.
{"formula": "AgIn3As2S2", "space_group": "P-4m2", "property": "relaxed structure and formation energy", "method": {"name": "r²SCAN+rVV10", "program": "dft", "known_error": "On compounds with a large volume per atom in our tests, it missed measured formation enthalpies by 0.06 eV per atom and volumes by 1.7% on average. Its competing phases and elements may have used any of our builds. Put on one zero, their energies agreed within 0.13 meV per atom in nine of ten, but about one magnetic run in fifty ended in another state."}, "notes": ["A learned potential took the relaxation's first steps, and DFT finished it. No distortion of lower symmetry was looked for, except any that an order of spins or orbitals brings, so the crystal may be unstable against one.", "The hull is built from a list of measured and predicted phases of these elements, in the same method. Most of those were relaxed by a learned potential and then loosely by DFT, which in a few left the potential's cell as it was.", "In our tests the cohesive energies of 22 transition metals missed by 0.4 eV per atom on average, and a compound carries its elements' errors in proportion.", "A label such as In1 counts that element's sites, in the structure's order.", "The formation energy is relative to fcc Ag, fcc In, grey As and orthorhombic S₈.", "Our list of phases has no other structure of this formula, so none was compared.", "r²SCAN+rVV10 puts Cu's and Ag's filled d levels too high, so such a compound's gap is typically 0.6 to 1.1 eV too narrow, and can close."], "caution": "Some of these results are doubtful; see the notes after them.", "structure": {"cell": {"a": 4.205, "c": 11.831}, "sites": [["Ag", "1a", 0, 0, 0], ["In", "1d", 0, 0, 0.5], ["In", "2f", 0.5, 0.5, 0.2386], ["As", "2g", 0, 0.5, 0.3689], ["S", "2g", 0, 0.5, 0.8788]], "relaxed_in": "r²SCAN+rVV10", "before_relaxation": {"source": "a calculated one, made by putting other elements into a structure from the Materials Project or the Crystallography Open Database and relaxing it with the learned potential PET-OMat", "space_group": "P-4m2", "cell": {"a": 4.288, "c": 11.934}, "sites": [["Ag", "1a", 0, 0, 0], ["In", "1d", 0, 0, 0.5], ["In", "2f", 0.5, 0.5, 0.2374], ["As", "2g", 0, 0.5, 0.3684], ["S", "2g", 0, 0.5, 0.8803]]}}, "values": {"formation_energy_eV_per_atom": -0.435, "energy_above_hull_meV_per_atom": 42, "cohesive_energy_eV_per_atom": 3.36, "band_gap_eV": 0.18, "gap_is_direct": true, "least_direct_gap_eV": 0.18, "density_g_per_cm3": 5.29, "volume_Å3_per_atom": 26.15, "magnetic_order": "none", "dimensions_of_bonding": 3, "is_polar": false, "nearest_neighbours_Å": {"In–S": 2.52, "Ag–S": 2.54, "In–As": 2.61}, "neighbours": {"Ag": "4 S at 2.54 Å [AgS₄ tetrahedron]", "In1": "4 As at 2.61 Å [InAs₄ tetrahedron]", "In2": "2 S at 2.52 Å and 2 As at 2.61 Å [InS₂As₂ tetrahedron]", "As": "4 In at 2.61 Å", "S": "2 In at 2.52 Å and 2 Ag at 2.54 Å"}, "lowest_mixture_of_other_formulas": [{"formula": "InAs", "space_group": "F-43m", "share_of_atoms": 0.438, "formation_energy_eV_per_atom": -0.36, "structure_is_from": "the Materials Project"}, {"formula": "AgIn5S8", "space_group": "F-43m", "share_of_atoms": 0.438, "formation_energy_eV_per_atom": -0.731, "structure_is_from": "the Materials Project"}, {"formula": "Ag", "share_of_atoms": 0.094}, {"formula": "As", "share_of_atoms": 0.031}], "energy_above_that_mixture_meV_per_atom": 42}, "notes_on_the_results": {"notes": ["With a gap as narrow as this crystal's, r²SCAN+rVV10 can put the wrong valley lowest, as it does in Ge.", "Through its 4 S, Ag shares corners with 4 Ag (Ag–S–Ag 111°) and 8 In. Through its 4 As, In1 shares corners with 12 In (In–As–In 107 to 111°). Through its 2 As and 2 S, In2 shares corners with 4 Ag and 8 In (In–As/S–In 108 to 113°).", "No moments survive from a start with parallel spins.", "The band gap is direct, at Γ."]}, "run_times": {"relaxation_and_ground_state": ["r²SCAN+rVV10 single point, 5 runs (8 atoms): from 9 s (256 k-points) to 16 s (196 k-points) on 4 vCPUs, summing to 59 s.", "r²SCAN+rVV10 relaxation (8 atoms, 100 k-points, 5 steps): 19 s on 4 vCPUs (Intel Xeon Platinum 8375C).", "r²SCAN+rVV10 single point with band energies, 3 runs (8 atoms, 128 k-points): from 7 s (bands at 3 k-points) to 19 s (bands at 85 k-points) on 4 vCPUs, summing to 39 s.", "Together these used 7.8 vCPU-minutes."]}}